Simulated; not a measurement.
{"formula": "Bi2Ge3Se6", "space_group": "R3m", "property": "lattice thermal conductivity", "of": {"temperature_K": 600}, "method": {"name": "the phonons' Boltzmann equation with three-phonon, four-phonon and isotope scattering but none by electrons, and wave-like tunnelling between branches, on forces from r²SCAN+rVV10", "program": "The DFT code, phono3py 4.13 and FourPhonon 1.3, with our own scripts for the force constants", "known_error": "Our test against measurement left out runs that failed such a check."}, "notes": ["The crystal is taken as perfectly ordered, and any mixing of its elements on one kind of site, as in a solid solution, would usually lower the conductivity, and greatly if their masses differ widely.", "An element's sites are numbered in the order in which the structure lists them.", "The supercells' electrons are smeared by 0.2 eV, which weakens any anomaly that comes from the Fermi surface.", "Wavevectors q are in the reciprocal axes of the conventional cell.", "The vibrations are calculated without spin–orbit coupling, which can shift them with such heavy atoms."], "caution": "Some of these results are doubtful; see the notes after them.", "values": {"conductivity_W_per_m_K": null}, "structure": {"cell": {"a": 3.968, "c": 62.151}, "sites": [["Bi", "3a", 0, 0, 0], ["Bi", "3a", 0, 0, 0.2685], ["Ge", "3a", 0, 0, 0.4526], ["Ge", "3a", 0, 0, 0.5388], ["Ge", "3a", 0, 0, 0.7291], ["Se", "3a", 0, 0, 0.0832], ["Se", "3a", 0, 0, 0.1852], ["Se", "3a", 0, 0, 0.3606], ["Se", "3a", 0, 0, 0.6346], ["Se", "3a", 0, 0, 0.8063], ["Se", "3a", 0, 0, 0.9083]], "relaxed_in": "r²SCAN+rVV10", "starting_structure": "a calculated one from the Alexandria database"}, "ground_state": {"method": "r²SCAN+rVV10", "program": "dft", "energy_above_hull_meV_per_atom": 78, "magnetic_order": "none"}, "notes_on_the_results": {"notes": ["The conductivity isn't settled, since much of the heat would pass by tunnelling between modes, which this method overestimates in a crystal of weakly bound layers, chains or molecules.", "The solution itself came to 0.83 W/(m K), as a mean over directions. That and the figures below may be far off, and count as no values. The force constants were fitted to the forces in 128 randomly displaced supercells, without the long-range forces of Born charges, which need a gap.", "By direction, the solution came to 1.11 W/(m K) in the plane of a and b, and 0.25 along c. The lowest isn't settled, since much of it is tunnelling between modes, which this method overestimates across weakly bound layers or chains.", "In r²SCAN+rVV10 the crystal has no gap, or one of under 0.1 eV. Heat that electrons carry, which is most of a good metal's, is left out, and so is their scattering of phonons. In our test, InAs, InSb and black phosphorus, whose calculated gaps are under 0.1 eV, came within 13% of their measured conductivities. Cu, TiC and θ-TaN came within 15% of the lattice's part in published calculations that have that scattering, but W was 4 times as high. Al was about 2 to 3.5 times as high as published even without it. TiN, HfN, TaC and NbC, which were checked for their high values, were 4 to 9 times as high as published lattice parts.", "The heat capacity is 1.60 MJ/(m³ K). In displacements as large as classical thermal motion's, the cubic forces are 28% of the harmonic ones. The strongest bonds set that figure, which says little of a loosely held atom. Over all the modes, most of which carry little heat, the phonons' widths are on average 6.4% of their frequencies. Four-phonon collisions make 15% of the scattering of those that carry the heat.", "Half of the heat is carried by phonons below 50 cm⁻¹, and nine tenths below 91, in a spectrum that reaches 222. Half is carried by free paths of over 3.1 nm, in modes that hold 5.8% of the heat capacity. Half is carried by phonons that are faster than 1.3 km/s, and half by those that live longer than 2.6 ps. These medians follow whichever modes still carry the heat, so more scattering can raise them.", "By frequency, in steps of 20 cm⁻¹ from zero, the shares of the heat are 16, 21, 22, 24, 10, 1 and 1%, with 5% above 140. By branch, counted from the lowest at each wavevector, the first 6 carry 11, 12, 10, 7, 6 and 7%, and the other 27 together 48%.", "These are the 8 modes with the largest shares of the heat on this mesh of 729 wavevectors, each with its number of equivalent wavevectors, its frequency, speed and lifetime, and their joint share: branch 2 at q = (0, 1/9, 2/3), ×6, 18 cm⁻¹, 1.6 km/s, 12 ps, 1.3%; branch 2 at q = (0, 1/9, 1/3), ×6, 19 cm⁻¹, 1.6 km/s, 11 ps, 1.2%; branch 1 at q = (0, 1/9, 1/3), ×6, 18 cm⁻¹, 1.8 km/s, 8.5 ps, 1.2%; branch 6 at q = (1/9, 0, 1/3), ×6, 38 cm⁻¹, 2.4 km/s, 4.4 ps, 1.1%; branch 2 at q = (0, 1/9, 1), ×6, 18 cm⁻¹, 1.6 km/s, 13 ps, 1.1%; branch 1 at q = (1/9, 0, 0), ×6, 19 cm⁻¹, 1.8 km/s, 7.1 ps, 1.0%; branch 3 at q = (0, 0, 1/3), ×2, 4 cm⁻¹, 2.3 km/s, 140 ps, 1.0%; branch 6 at q = (1/9, 0, 0), ×6, 39 cm⁻¹, 2.3 km/s, 4.0 ps, 1.0%. The modes nearest Γ also stand for the longer waves that the mesh misses, so their shares, and those of the lowest frequencies, depend on the mesh.", "It would be 16% higher without four-phonon scattering, 1% higher with one isotope of each element, and 4% lower by relaxation times, which treat every collision as resisting the flow. Tunnelling between modes gives 23% of it, or 0.19 W/(m K), which is left out of the shares of the heat above. Our own correction for the longest sound waves, which phono3py's mesh samples poorly, has taken 2% off the conductivity. In grains of 100 nm, whose walls scatter every phonon, it is 0.79 W/(m K), or 95% as much. Of the heat in those grains, tunnelling aside, half is carried below 52 cm⁻¹ and nine tenths below 91, and the lowest three branches carry 31%. Tunnelling isn't calculated again for the mean values without four-phonon scattering, with one isotope of each element and in grains, but is held at 0.19 W/(m K).", "By the fitted force constants, the lowest optical mode at Γ is 26 cm⁻¹, moving the atoms mostly perpendicular to c, with 41% of its kinetic energy on Se (23% on Se5), 34% on Ge (24% on Ge1) and 25% on Bi (19% on Bi2); and the lowest mode of the waves that double the cell, at q = (0, 0, 3/2), is 11 cm⁻¹, moving the atoms mostly perpendicular to c, with 52% of its kinetic energy on Bi (26% on Bi1 and 26% on Bi2), 37% on Se and 11% on Ge. Under 40 cm⁻¹ the fit can be off by tens of cm⁻¹, and can hide a weak instability.", "At 600 K its phonons are strongly damped. Heat then also shifts their frequencies, which is left out, and can change the value by a third or more.", "A separate calculation of its harmonic spectrum, by frozen waves, found no imaginary mode at its own wavevectors."]}, "run_times": {"this_property": ["Drawing of randomly displaced supercells: 1 s on 4 vCPUs (AMD EPYC).", "r²SCAN+rVV10 single point, 132 runs: from 26 s (33 atoms, 32 k-points) to 3.4 min (55 atoms, 28 k-points) on 16 vCPUs, summing to 2.4 h.", "phono3py and FourPhonon, phonon Boltzmann transport with three-phonon scattering and randomly sampled four-phonon processes, after a fit of force constants to given forces (11 atoms, 729 three-phonon q-points): 4.6 min on 16 vCPUs (AMD EPYC).", "Together these used 40 vCPU-hours."]}}